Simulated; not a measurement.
{"formula": "Lu2V2O7", "space_group": "Fd-3m", "property": "phonon spectrum", "method": {"name": "harmonic phonons by finite displacements in r²SCAN+U", "program": "The DFT code for the forces and phonopy 4.13 for the interpolation, with our own scripts for the force constants and sums", "known_error": "In our tests of r²SCAN on magnetic insulators, mostly with a U, the highest optical frequency at Γ, without any longitudinal shift, was typically 1% from the measured one and at worst 35% (17 crystals), and the entropy, which lacks the spins' part, up to 22% too low (4)."}, "notes": ["The force constants are from frozen waves at 3 distinct wavevectors, on a superlattice that is at least 14 Å across.", "The LO–TO splitting is from Born charges and ε∞ found by perturbation theory with PBEsol+U, on the crystal as relaxed in PBEsol+U, with a U of 2.4 eV on V, so the longitudinal modes and the highest frequency are less sure than the rest.", "The sums over the modes are given whether or not the crystal survives to each temperature, and leave out anharmonicity, thermal expansion and the spins' part.", "An instability between the calculated wavevectors could be missed, as could a weak one to a uniform strain.", "The Debye temperature is that of a Debye spectrum with the same mean frequency, and can lie far from the usual one, which rests on the sound waves.", "The dispersion's lines are in the reciprocal axes of the conventional cell, and run from Γ up to the wave that doubles the primitive cell. A point with * is interpolated, which is least sure for the lowest branches, and can make a real mode imaginary. At ζ = 0 the longitudinal modes have their shift for that direction.", "The remaining notes are on the crystal's structure and ground state.", "r²SCAN+U can choose the wrong magnetic order, or give one to a crystal that really has none.", "A U can give moments to a compound with one d electron that really has none, as it does the metal SrVO₃, and VO₂, whose ions really pair."], "structure": {"origin_choice": 2, "cell": {"a": 9.904}, "sites": [["Lu", "16c", 0, 0, 0], ["V", "16d", 0.5, 0.5, 0.5], ["O", "8a", 0.125, 0.125, 0.125], ["O", "48f", 0.4178, 0.125, 0.125]], "relaxed_in": "r²SCAN+U (U = 1 eV on V)", "starting_structure": "a calculated one from the Materials Project"}, "values": {"has_imaginary_modes": false, "highest_frequency_cm-1": 788, "optical_frequencies_at_gamma_cm-1": [35, 35, 35, 73, 73, 77, 77, 77, 108, 108, 108, 118, 118, 118, 147, 147, 147, 218, 218, 218, 225, 225, 238, 291, 291, 291, 298, 298, 298, 314, 314, 314, 333, 333, 356, 367, 367, 367, 416, 416, 416, 434, 452, 452, 452, 454, 454, 454, 491, 491, 526, 553, 553, 553, 592, 592, 592, 615, 615, 615, 766, 766, 766], "frequencies_at_zone_boundary_cm-1": {"X": [20, 20, 57, 57, 68, 68, 78, 78, 88, 88, 88, 88, 129, 129, 149, 149, 171, 171, 177, 177, 178, 178, 235, 235, 244, 244, 250, 250, 257, 257, 293, 293, 298, 298, 336, 336, 351, 351, 390, 390, 392, 392, 428, 428, 434, 434, 439, 439, 490, 490, 491, 491, 498, 498, 517, 517, 597, 597, 603, 603, 604, 604, 726, 726, 785, 785], "L": [36, 54, 54, 61, 61, 67, 67, 81, 94, 94, 116, 116, 117, 157, 174, 174, 181, 181, 203, 217, 219, 219, 223, 223, 227, 266, 270, 270, 273, 273, 279, 288, 291, 316, 316, 333, 333, 342, 342, 368, 410, 410, 417, 419, 423, 438, 438, 472, 473, 473, 474, 474, 494, 538, 538, 575, 580, 580, 602, 605, 605, 614, 674, 773, 773, 781]}, "dispersion_cm-1": {"(ζ, 0, 0)": {"ζ = 0": [0, 0, 0, 35, 35, 35, 73, 73, 77, 77, 86, 108, 108, 118, 118, 118, 138, 147, 147, 218, 218, 218, 225, 225, 238, 246, 291, 291, 291, 298, 298, 314, 314, 314, 322, 333, 333, 356, 367, 367, 416, 416, 416, 434, 452, 452, 452, 454, 455, 455, 491, 491, 526, 538, 553, 553, 592, 592, 592, 615, 615, 615, 672, 766, 766, 766], "ζ = 1/2*": [37, 37, 42, 43, 43, 69, 79, 80, 91, 91, 111, 111, 128, 141, 148, 148, 156, 156, 166, 200, 200, 211, 218, 229, 231, 242, 242, 262, 279, 279, 292, 301, 319, 319, 329, 346, 346, 351, 356, 357, 413, 418, 418, 425, 442, 445, 445, 446, 471, 471, 480, 484, 504, 538, 538, 574, 576, 595, 595, 603, 610, 610, 693, 754, 777, 777], "ζ = 1": [20, 20, 57, 57, 68, 68, 78, 78, 88, 88, 88, 88, 129, 129, 149, 149, 171, 171, 177, 177, 178, 178, 235, 235, 244, 244, 250, 250, 257, 257, 293, 293, 298, 298, 336, 336, 351, 351, 390, 390, 392, 392, 428, 428, 434, 434, 439, 439, 490, 490, 491, 491, 498, 498, 517, 517, 597, 597, 603, 603, 604, 604, 726, 726, 785, 785]}, "(ζ, ζ, 0)": {"ζ = 0": [0, 0, 0, 35, 35, 35, 73, 73, 77, 77, 86, 108, 108, 118, 118, 118, 138, 147, 147, 218, 218, 218, 225, 225, 238, 246, 291, 291, 291, 298, 298, 314, 314, 314, 322, 333, 333, 356, 367, 367, 416, 416, 416, 434, 452, 452, 452, 454, 455, 455, 491, 491, 526, 538, 553, 553, 592, 592, 592, 615, 615, 615, 672, 766, 766, 766], "ζ = 1/2*": [39, 49, 51, 53, 57, 67, 75, 79, 96, 104, 115, 132, 143, 146, 153, 156, 157, 172, 195, 200, 203, 222, 223, 225, 229, 244, 249, 264, 271, 274, 288, 291, 302, 324, 332, 333, 340, 352, 355, 367, 386, 413, 421, 428, 431, 438, 438, 459, 470, 472, 477, 487, 493, 537, 542, 557, 583, 586, 601, 602, 603, 604, 695, 760, 774, 785], "ζ = 1": [20, 20, 57, 57, 68, 68, 78, 78, 88, 88, 88, 88, 129, 129, 149, 149, 171, 171, 177, 177, 178, 178, 235, 235, 244, 244, 250, 250, 257, 257, 293, 293, 298, 298, 336, 336, 351, 351, 390, 390, 392, 392, 428, 428, 434, 434, 439, 439, 490, 490, 491, 491, 498, 498, 517, 517, 597, 597, 603, 603, 604, 604, 726, 726, 785, 785]}, "(ζ, ζ, ζ)": {"ζ = 0": [0, 0, 0, 35, 35, 35, 73, 73, 77, 77, 86, 108, 108, 118, 118, 118, 138, 147, 147, 218, 218, 218, 225, 225, 238, 246, 291, 291, 291, 298, 298, 314, 314, 314, 322, 333, 333, 356, 367, 367, 416, 416, 416, 434, 452, 452, 452, 454, 455, 455, 491, 491, 526, 538, 553, 553, 592, 592, 592, 615, 615, 615, 672, 766, 766, 766], "ζ = 1/4*": [35, 42, 42, 46, 46, 67, 72, 72, 89, 89, 118, 121, 121, 128, 139, 139, 161, 161, 167, 217, 217, 217, 223, 225, 225, 256, 266, 266, 279, 293, 293, 302, 323, 324, 324, 341, 341, 346, 346, 357, 418, 418, 420, 423, 438, 440, 440, 464, 466, 466, 481, 481, 505, 547, 547, 562, 592, 592, 598, 604, 604, 614, 674, 770, 770, 773], "ζ = 1/2": [36, 54, 54, 61, 61, 67, 67, 81, 94, 94, 116, 116, 117, 157, 174, 174, 181, 181, 203, 217, 219, 219, 223, 223, 227, 266, 270, 270, 273, 273, 279, 288, 291, 316, 316, 333, 333, 342, 342, 368, 410, 410, 417, 419, 423, 438, 438, 472, 473, 473, 474, 474, 494, 538, 538, 575, 580, 580, 602, 605, 605, 614, 674, 773, 773, 781]}}, "density_of_states": {"bin_width_cm-1": 40, "percent_of_modes": [1, 10, 6, 7, 7, 8, 7, 6, 8, 3, 8, 7, 5, 3, 5, 5, 0, 1, 1, 4]}, "mean_frequency_cm-1": 332, "mean_frequency_by_element_cm-1": {"Lu": 106, "V": 272, "O": 414}, "debye_temperature_of_the_mean_frequency_K": 637, "widest_gap_cm-1": 57, "branch_groups": [{"branches": 62, "range_cm-1": [0, 615], "kinetic_energy_percent": {"O": 62, "Lu": 19, "V": 19}}, {"branches": 4, "range_cm-1": [672, 788], "kinetic_energy_percent": {"O": 94}}], "zero_point_energy_meV_per_atom": 61.8, "vibrational_free_energy_meV_per_atom": {"50 K": 61, "100 K": 59, "200 K": 48, "298 K": 28, "600 K": -67, "1000 K": -250}, "vibrational_entropy_J_per_K_mol_atoms": {"50 K": 2.4, "100 K": 6.7, "200 K": 15.2, "298 K": 22.3, "600 K": 37.5, "1000 K": 49.7}, "isochoric_heat_capacity_J_per_K_mol_atoms": {"50 K": 4.0, "100 K": 8.8, "200 K": 15.9, "298 K": 19.6, "600 K": 23.3, "1000 K": 24.3}, "isochoric_specific_heat_at_298_K_J_per_g_K": 0.382, "mean_on_site_force_constant_N_per_m": {"Lu": 192, "V": 289, "O": 191}, "rms_displacement_along_one_axis_at_298_K_Å": {"Lu": 0.099, "V": 0.077, "O": 0.083}, "rms_displacement_along_one_axis_at_0_K_Å": {"Lu": 0.037, "V": 0.042, "O": 0.057}}, "ground_state": {"method": "r²SCAN+U", "program": "dft", "energy_above_hull_meV_per_atom": 35, "magnetic_order": "ferromagnetic"}, "notes_on_the_results": {"notes": ["The optical frequencies at Γ are without the shift of the longitudinal modes, which takes none above the highest.", "The zone's boundary is listed only where a wave doubles the cell. The softest mode there has 72% of its kinetic energy on Lu and 22% on O.", "The forces are those of its calculated ferromagnetic order at 0 K."]}, "run_times": {"this_property": ["r²SCAN+U single point (22 atoms, 6×6×6 k-mesh, spin-polarised): 32 s on 4 vCPUs (AMD EPYC).", "r²SCAN+U single point, 19 runs (spin-polarised): from 1.8 min (22 atoms, 6×6×6 k-mesh) to 5.3 min (44 atoms, 108 k-points) on 16 vCPUs, summing to 71 min.", "PBEsol+U single point, 5 runs (22 atoms, spin-polarised): from 7 s (3×3×3 k-mesh, light settings) to 15 s (6×6×6 k-mesh) on 4 vCPUs, summing to 60 s.", "PBEsol+U search for the lowest filling of the orbitals, 2 runs (22 atoms, spin-polarised, light settings): 7 s (16 k-points) and 58 s (2×2×2 k-mesh) on 4 vCPUs (Intel Xeon 6975P-C).", "PBEsol+U relaxation (22 atoms, 4×4×4 k-mesh, spin-polarised, 5 steps): 33 s on 4 vCPUs (Intel Xeon Platinum 8488C).", "PBEsol+U single point with band energies, 2 runs (22 atoms, 6×6×6 k-mesh, spin-polarised): 20 s (bands at 30 k-points) and 37 s (bands at 12 k-points) on 4 vCPUs (Intel Xeon).", "PBEsol+U DFPT permittivity and Born charges with their ground state (22 atoms, 5×5×5 k-mesh, 6×6×6 k-mesh for the field's response in a reduced basis, spin-polarised): 3.1 min on 16 vCPUs (Intel Xeon).", "phonopy, phonon spectrum and thermal properties from given force constants (22 atoms): 6 s on 4 vCPUs (Intel Xeon).", "phonopy, phonon density of states from given force constants (22 atoms): 3 s on 4 vCPUs (AMD EPYC).", "phonopy, phonon dispersion from given force constants (22 atoms): 3 s on 4 vCPUs (AMD EPYC).", "Together these used 20 vCPU-hours."]}}